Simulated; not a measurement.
{"step": "SiH3N(CH3)2* → N(CH3)2* + SiH3*", "covered_by": "Cl*, 12 in the cell, or 7.6 a nm²", "face": "IrSi(011)", "about": "Part of a network of reactions for the thermal atomic layer deposition of IrSi on itself. The slab was cut from the crystal at rev-vdW-DF2's lattice (a = 5.556, b = 3.295, c = 6.265 Å), and is 7.4 Å thick, with its lowest 50% of atoms held and Si outermost. In rev-vdW-DF2 it had the lowest surface energy, by only 1 to 3%, of 38 endings of 9 low-index faces that aren't polar, each in its smallest cell, at chemical potentials midway between those of the film's equilibria with its two neighbouring solids. In rev-vdW-DF2's tests of this slab with Cl, CO and an adatom, a finer k-mesh than the energies' moved an energy of adsorption by up to 0.03 eV (1.6%), and more held layers by 0.07 eV (4.1%), where the percentages are of those energies' mean size.", "method": "Plane-wave PAW DFT in our DFT code. rev-vdW-DF2 made the structures and vibrations, from starts that learned potentials proposed, and r²SCAN+rVV10, optB88-vdW and RPBE are single points on those structures. optB88-vdW is close kin to rev-vdW-DF2, so their agreement shows little. RPBE has no dispersion, so it binds large fragments too weakly, to the slab and to each other. A star marks what is adsorbed. Energies are electronic, with no zero-point energy unless they say so. PET-MAD ran with D3 dispersion. The slab is Ir48Si48, with its lowest 48 atoms held, in a cell of 1.57 nm² by 25 Å, with a dipole correction. Its k-mesh is 2×2 shifted for structures and 2×2 shifted for energies, which are extrapolated from a Gaussian smearing of 0.2 eV. Each energy had a search for lower electronic states. rev-vdW-DF2's also tested for a magnet, and the other methods have spin only where it found one. In a bond or a structure the slab's atoms are marked (s) and the layer's (l), and z is from the slab's highest atom under the layer alone. Atoms count as bonded within 1.22 times the sum of their covalent radii plus 0.1 Å, and hollows of different stacking aren't told apart. Wavenumbers are with the slab held still, so by the reduced mass the stretch of a bond to one of its atoms is too low, by up to about half where that atom is much the lighter. The layer is held still too, so the stretch of a heavy atom's bond to one of its light atoms can be several times too low. The layer's copies are spectators, and whatever the equation names is added to them. Every structure has that same count, which stay whole on the slab but are arranged anew, and its energy is taken against the layer alone, as its own search arranged it, which needn't be the lowest way. What is added can squeeze the spectators into the rest of a small cell, which can cost more than on a wide face at this coverage. Only a metal atom that is added, bare or in a complex, may bond to spectators, and not if one of its ligands is their like. Any other bond to one counts as another species, and so as another step. Whether such a layer would form, or last at a process's temperature, isn't tested here. Each reactant and product is at its lowest found, in a cell of its own with the whole layer. But SiH3N(CH3)2* was sought by landing the free molecule, so a lower form may lie behind a barrier. A path may pass through such a form, and the values still count from the given one.", "the_layer_alone_in_rev-vdW-DF2": {"copies_by_their_bonds": {"Cl to 1 Si": 8, "Cl to 2 Ir": 4}}, "search": "The learned potential PET-MAD began 36 scans and 80 guesses with the bonds half made, tried tops in 80 further arrangements of the spectators, and refined the lowest. DFT tried 1 of its lowest paths, and a lower one may exist. Moves between sites, of the spectators too, are taken to be faster than the step.", "known_errors": ["Against 15 barriers of small molecules on Ru, Rh, Ir and NiAl, derived from measurements (three are those of functionals that match molecular beams, one of them RPBE), the mean absolute error was 0.41 eV (46% of the mean size) in rev-vdW-DF2, 0.50 (55%) in r²SCAN+rVV10, 0.35 (39%) in optB88-vdW and 0.16 (18%) in RPBE. On average rev-vdW-DF2 put the 7 from the gas 0.56 eV (77%) too low, the 5 splittings on the surface 0.29 eV (31%) too low and the 3 recombinations 0.28 eV (22%) too high. In rev-vdW-DF2, 29 differences between them of over 0.2 eV (0.87 on average) were 58% off, and 86% had the right sign. So rev-vdW-DF2 missed our pass mark (0.2 eV and 25%, with differences under 50% off and 85% right in sign). RPBE met it. Trends between faces are barely tested. No measured case had a halogen, a precursor or a large ligand, or was on Mo or a silicide.", "That check is of clean faces. Among spectators only two values were checked, water's binding among O on Ru and CO's barrier to burning among O on Rh (with 0.44 of a layer, against the measured 0.5), and the mean absolute error was 0.18 eV (20% of the mean size) in rev-vdW-DF2, 0.33 (37%) in r²SCAN+rVV10, 0.18 (21%) in optB88-vdW and 0.27 (30%) in RPBE. These are too few for a pass.", "A lower arrangement may exist. A fragment that is no step's reactant has seldom had such a start.", "Of 161 random states and tops on covered faces, a search twice as long from another seed found one lower by over 0.1 eV for 29 (18%), by 1.12 eV at most, and only a higher one for 25. It found one for 1 of the 2 that had none.", "In 14 random cases with no spin in the narrower cells, VASP's r²SCAN+rVV10 gave the saddles' heights over their two ends within 0.008 eV of this program's on average (1.0% of their mean size), and 0.04 eV at worst."], "outcome": "The top is a saddle that was converged on DFT's forces, with a negative curvature along its mode. DFT relaxations from its two sides gave the structures before and after it. Those could stop at 0.05 eV/Å, so either may be a shelf and no true minimum.", "top_above_the_reactants_eV": {"covered": {"rev-vdW-DF2": 1.92, "r²SCAN+rVV10": 1.97, "optB88-vdW": 2.13, "RPBE": 3.61, "range": "1.69 eV, 70% of their mean size (0.21 eV without RPBE)"}}, "top_above_the_free_molecule_eV": {"covered": {"rev-vdW-DF2": 1.47, "r²SCAN+rVV10": 1.55, "optB88-vdW": 1.52, "RPBE": 3.78, "range": "2.31 eV, 111% of their mean size (0.08 eV without RPBE)", "signs": "agree"}}, "rates": {"about": "By transition-state theory, at kT/h over the highest in free energy of the top and the two sides, with no tunnelling, diffusion or count of equivalent paths. Where two fragments meet, a constant is per site, and is to be multiplied by both coverages. The adsorbate's atoms vibrate harmonically on a rigid slab, with imaginary modes and those under 50 cm⁻¹ raised to that, which understates the entropy of what is loosely bound. They leave out the layer's own vibrations and the entropy of its arrangements. The products apart have no energy here, so no rise to them is counted.", "°C": [200, 300, 400], "forward": {"rev-vdW-DF2_zero_point_change_to_the_top_eV": 0.0, "rev-vdW-DF2_prefactor_over_the_top_at_300_°C_per_s": "1.6e+10", "log10_rate_constant_per_s": {"rev-vdW-DF2": [-10.2, -6.7, -4.2], "r²SCAN+rVV10": [-10.7, -7.1, -4.6], "optB88-vdW": [-12.4, -8.5, -5.8], "RPBE": [-28.1, -21.5, -16.8], "range": [17.9, 14.8, 12.6], "range_without_RPBE": [2.2, 1.8, 1.6]}}, "from_the_gas": {"about": "Of an ideal gas that is trapped at every collision, and then either leaves or takes this step, on 15 sites a nm². It assumes a free way to where the path begins, which may be a ready hole in the layer, so the real chance may be orders of magnitude lower.", "collisions_per_site_and_s_at_10_Pa": [9300.0, 8500.0, 7800.0], "log10_chance_per_collision_if_the_way_in_is_free": {"rev-vdW-DF2": [-22.0, -19.1, -17.1], "r²SCAN+rVV10": [-22.9, -19.8, -17.6], "optB88-vdW": [-22.5, -19.5, -17.4], "RPBE": [-46.6, -39.4, -34.3], "range": [24.6, 20.3, 17.2], "range_without_RPBE": [0.9, 0.7, 0.5]}}}, "in_rev-vdW-DF2": {"apart": {"SiH3N(CH3)2*": "it lies clear of the slab"}, "along_the_path": {"before": {"eV_against_the_top_on_the_structures_mesh": -0.97, "parting_N5–Si10_Å": 1.84, "bonded": "N to 1 Si"}, "top": {"eV_against_the_top_on_the_structures_mesh": 0.0, "parting_N5–Si10_Å": 2.19, "bonded": "N to 1 Si; Si to 1 Si"}, "after": {"eV_against_the_top_on_the_structures_mesh": -0.81, "parting_N5–Si10_Å": 3.46, "bonded": "N to 1 Si; Si to 1 Si"}}, "at_the_top": {"bonds_to_the_slab_Å": {"N5–Si(s)": [1.88], "Si10–Si(s)": [2.49]}, "own_bonds_Å": {"C1–N5": 1.5, "N5–C6": 1.49, "N5–Si10": 2.19, "Si10–H11": 1.49, "Si10–H12": 1.49, "Si10–H13": 1.55}, "bader_charge_e": -0.21, "bader_charges_e": {"C1": 0.25, "N5": -1.39, "C6": 0.27, "Si10": 2.18}, "work_function_eV": {"the_layer_alone": 5.96, "with_it": 5.43}, "wavenumbers_cm-1": "315i 77 112 153 190 221 223 250 276 305 342 387 434 531 574 812 852 920 955 981 1068 1088 1133 1190 1375 1403 1416 1431 1441 1452 1753 2150 2192 2939 2943 3012 3013 3039 3056", "to_the_nearest_spectators_Å": ["H13–Cl(l) 2.34", "H4–Cl(l) 2.35", "H9–Cl(l) 2.71"]}}, "notes": ["SiH3N(CH3)2* is bound differently on the clean face (N to 1 Si), so the two faces' values are of unlike states.", "The clean face's top is no saddle.", "In RPBE the reactant lies above the free molecule at this structure, so barriers and rates from that state mean little there."], "doubts": ["Some of these results are doubtful; see the notes after them."], "notes_on_the_results": {"doubts": ["On PET-MAD 19 of 56 starts of SiH3N(CH3)2* broke up, so it may split where it reaches the slab, as most of those starts put it in a ready hole in the layer. Its state is only the lowest that stayed whole.", "SiH3N(CH3)2* on the clean face has a pose 0.61 eV lower in rev-vdW-DF2 that counts as broken, though its Si–H distance is only 2.02 Å, so its energy depends on where a bond is taken to end.", "In rev-vdW-DF2 1 of 5 starts of SiH3N(CH3)2* on the clean face didn't stay as they were. The lowest of those became SiH2N(CH3)2* + H*, 0.61 eV below the given state, which may be short-lived.", "On PET-MAD 19 of 112 starts of SiH3N(CH3)2* on the clean face broke up, so it may split as it lands. Its state is only the lowest that stayed whole."]}, "run_times": ["a search for a fragment's layers with the learned potential PET-MAD (120 atoms): 4,595 s on 16 vCPUs (AMD EPYC).", "anneals by molecular dynamics, and relaxations with a learned potential, and not DFT (108 atoms): 112 s on one shared H100.", "relaxations with a learned potential, and not DFT (108 atoms): 1 s on one shared H100.", "rev-vdW-DF2 relaxation of a slab in our DFT code, 5 runs (108 atoms): 113 to 174 s each on 16 vCPUs (AMD EPYC).", "rev-vdW-DF2 single point on a slab in our DFT code, with a search for lower electronic states, 4 runs (108 to 121 atoms): 77 to 507 s each on 16 vCPUs (AMD EPYC, Intel Xeon).", "a search for a fragment's poses with the learned potential PET-MAD (109 atoms): 1,099 s on 16 vCPUs (AMD EPYC).", "a search for a step's saddles with the learned potential PET-MAD, 2 runs (109 to 121 atoms): 2,814 to 5,318 s each on 16 vCPUs (AMD EPYC, Intel Xeon).", "a search for a fragment's poses among spectators with the learned potential PET-MAD (121 atoms): 460 s on 16 vCPUs (AMD EPYC).", "rev-vdW-DF2 search for a saddle and its ends in our DFT code, with the learned potential PET-MAD choosing the steps (121 atoms): 1,108 s on 16 vCPUs (AMD EPYC).", "r²SCAN+rVV10 single point on a slab in our DFT code, with a search for lower electronic states, 2 runs (108 to 121 atoms): 198 to 238 s each on 16 vCPUs (AMD EPYC, Intel Xeon).", "optB88-vdW single point on a slab in our DFT code, with a search for lower electronic states, 2 runs (108 to 121 atoms): 54 to 85 s each on 16 vCPUs (AMD EPYC, Intel Xeon).", "RPBE single point on a slab in our DFT code, with a search for lower electronic states, 2 runs (108 to 121 atoms): 28 to 55 s each on 16 vCPUs (AMD EPYC, Intel Xeon).", "rev-vdW-DF2 force constants of an adsorbate by finite differences in our DFT code, 3 runs (121 atoms): 1,056 to 1,404 s each on 16 vCPUs (Intel Xeon)."]}